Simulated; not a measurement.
{"formula": "C17H18OS2", "space_group": "Iba2", "property": "spin–orbit splittings at the band edges", "method": {"name": "r²SCAN with spin–orbit coupling", "program": "dft", "known_error": "In our tests on 11 semiconductors with no atom heavier than tellurium, r²SCAN's split-off energies were typically 5% under the measured ones (in Carrier and Wei, arXiv:cond-mat/0403409), while its gaps are usually too narrow, and its spin splittings have had only one test against measurement (Sakano et al., arXiv:1205.3005)."}, "notes": ["The bands, and so the gap, were made self-consistent with spin–orbit coupling, with no atom moved.", "Coordinates of k are in the reciprocal axes of the conventional cell.", "The remaining notes are on the crystal's structure and ground state.", "In a crystal of molecules, the gap in r²SCAN+rVV10 was typically 35 to 45% narrower than by G₀W₀ in our tests."], "values": {"r²SCAN_gap_without_the_coupling_eV": 3.3, "r²SCAN_gap_with_the_coupling_eV": 3.3, "valence_top_at": "near k = (0.42, 0.92, 0)", "conduction_bottom_at": "near k = (0.43, 0.01, 0)", "valence_spin_splitting_meV": 0, "conduction_spin_splitting_meV": 0}, "structure": {"cell": {"a": 8.242, "b": 18.806, "c": 9.752}, "sites": [["C", "4a", 0, 0, 0], ["C", "8c", 0.0258, 0.0676, 0.0803], ["C", "8c", 0.0727, 0.4029, 0.7712], ["C", "8c", 0.0817, 0.3317, 0.7331], ["C", "8c", 0.1154, 0.1248, 0.0028], ["C", "8c", 0.1478, 0.4262, 0.8907], ["C", "8c", 0.1686, 0.2838, 0.8132], ["C", "8c", 0.2329, 0.378, 0.9727], ["C", "8c", 0.2561, 0.1932, 0.4328], ["H", "8c", 0.0062, 0.4402, 0.7078], ["H", "8c", 0.0216, 0.3139, 0.6403], ["H", "8c", 0.0557, 0.1363, 0.9056], ["H", "8c", 0.0802, 0.0558, 0.1798], ["H", "8c", 0.122, 0.1732, 0.0638], ["H", "8c", 0.1419, 0.4816, 0.9204], ["H", "8c", 0.1778, 0.2285, 0.7824], ["H", "8c", 0.1887, 0.2303, 0.496], ["H", "8c", 0.2391, 0.1072, 0.9797], ["O", "4a", 0, 0, 0.375], ["S", "8c", 0.182, 0.0938, 0.6309]], "relaxed_in": "r²SCAN+rVV10", "starting_structure": "a measured one from the Crystallography Open Database"}, "ground_state": {"method": "r²SCAN+rVV10", "program": "dft", "energy_above_hull_meV_per_atom": 147, "magnetic_order": "none"}, "notes_on_the_results": {"notes": ["Without the coupling, neither edge is a threefold level that lies clear of the other bands, so no split-off energy is given.", "Spins at the valence edge: the band's two branches lie within 1 meV of each other. The edge lies 0.153 Å⁻¹ from the zone-boundary point k = (0.5, 0.5, 0), where time reversal makes them meet, and 3.8 meV higher than the band there. That is more than the splitting, so the edge has been moved by something else, and no linear coefficient describes it.", "Spins at the conduction edge: the band's two branches lie within 1 meV of each other. The edge lies 0.172 Å⁻¹ from the zone-boundary point k = (0.5, 0.5, 0), where time reversal makes them meet, and 8.0 meV lower than the band there. That is more than the splitting, so the edge has been moved by something else, and no linear coefficient describes it."]}, "run_times": {"this_property": ["r²SCAN single point, 2 runs (76 atoms): 14 s (16 k-points) and 30 s (48 k-points) on 16 vCPUs (Intel Xeon).", "r²SCAN single point with band energies, 2 runs (76 atoms, 16 k-points): 15 s (bands at 24 k-points) and 56 s (bands at 47 k-points) on 16 vCPUs.", "r²SCAN+SOC single point with band energies (76 atoms, 16 k-points, with a search for the band edges over many further k-points): 3.1 min on 16 vCPUs (Intel Xeon).", "Together these used 81 vCPU-minutes."]}}